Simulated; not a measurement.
{"material": "amorphous Si₀.₈Ta₀.₂O₂.₁ on 4H-SiC", "family": "amorphous insulators on GaN and silicon carbide", "design": {"channel": "4H-SiC", "host": "Si", "guest": "Ta", "share": 0.2, "nitrogen": 0}, "what": "one periodic stack of amorphous Si₀.₈Ta₀.₂O₂.₁ and 4H-SiC(0001), with two interfaces", "formula": "Ta6C120H24O75Si144", "method": "Quenched from the melt with the learned potential PET-MAD, and partly relaxed in r²SCAN with the channel's inner planes held. The barriers use this stack's line-up, HSE06 edges for the channel, and dielectric-dependent PBE0 edges for the vibrating glass. The channel is two mirrored halves, whose backs are capped with hydrogen and face each other across a gap.", "check_against_measurements": {"summary": "Barriers for holes were compared with 18 photoemission values from three groups, mostly of simple oxides on GaN. A change of insulator within one group's values was 0.63 eV off, against 1.03 eV for predicting no change, but among the metal oxides alone it was hardly better than predicting no change. Barriers for electrons failed the same check (1.6 eV off, no better than no change), and oxynitrides, the interface's own dipole and the other properties are unchecked.", "properties": {"barrier for holes": {"bar": "missed, with an error in a change of 0.63 eV, where 0.5 was allowed and predicting no change gives 1.03", "least_change_taken_as_resolved": "0.65 eV"}}, "failed": {"barrier for electrons": "an error in a change of 1.63 eV, against a bar of 0.50 and 1.60 for predicting no change"}}, "known_limit": "Against 12 measured cases on GaN and SiC, ten of this method's conduction edges were within about 0.8 eV, as often high as low. MgO's was about 3 eV too low, and that of an oxide of Al and Ti 1.5 eV too high. So a change in the barrier for electrons between insulators was no better than predicting none.", "caveats": ["By our own rule, a cell is partly crystallised if its cations' strongest Bragg peak is over half a perfect crystal's. Glassy ones have 0.15 to 0.4 of it, and some lie between.", "The hybrid's gaps of these glasses can miss those of real films by about 2 eV either way. Silica's is 9.9 eV against a measured 8.9 (Afanas'ev and Stesmans, 2000), and MgO's barriers on GaN are 2.3 eV for holes and 0.1 for electrons, against a measured 1.2 and 2.8 (Supardan and colleagues, 2019)."], "against_photoemission": "This very pair wasn't compared. In the check's SiO₂ on 4H-SiC, the insulator's conduction edge over the channel's valence edge is 0.13 eV above one group's measured value, and the barrier for holes is 0.88 eV above one group's measured value. This design may miss by another amount.", "quench_ps": 13.8, "partly_crystallised": false, "strongest_bragg_peak_of_the_cations": 0.274, "barriers_ev": {"electrons": 2.228, "holes": 2.882}, "r2scan_gap_at_one_k_point_ev": 2.695, "largest_force_left_ev_angstrom": 0.092, "structure_from_learned_potential": {"lattice_angstrom": [[9.228, 5.328, 0.0], [-9.228, 5.328, 0.0], [0.0, 0.0, 43.911]], "sites_fractional": [["Si", 0.0079, 0.5098, 0.621], ["Si", 0.1753, 0.8357, 0.6261], ["Si", 0.991, 0.9989, 0.6271], ["Si", 0.1568, 0.3368, 0.6267], ["Si", 0.3437, 0.6698, 0.626], ["Si", 0.3346, 0.1709, 0.6243], ["Si", 0.5006, 0.4965, 0.6248], ["Si", 0.666, 0.8317, 0.622], ["Si", 0.4979, 0.0025, 0.6245], ["Si", 0.6655, 0.332, 0.6219], ["Si", 0.834, 0.6569, 0.6269], ["Si", 0.8307, 0.1685, 0.6215], ["C", 0.1779, 0.6735, 0.6094], ["C", 0.3326, 0.0035, 0.61], ["C", 0.1622, 0.1678, 0.6132], ["C", 0.3322, 0.4976, 0.6119], ["C", 0.5012, 0.8367, 0.6095], ["C", 0.4993, 0.3333, 0.6083], ["C", 0.6691, 0.6629, 0.6108], ["C", 0.832, 0.0003, 0.609], ["C", 0.6631, 0.1651, 0.609], ["C", 0.8344, 0.4985, 0.6088], ["C", 0.0006, 0.8319, 0.614], ["C", 0.9986, 0.3368, 0.6084], ["Si", 0.1698, 0.6687, 0.5667], ["Si", 0.333, 0.0004, 0.5669], ["Si", 0.1655, 0.1669, 0.568], ["Si", 0.3327, 0.4992, 0.5677], ["Si", 0.4995, 0.8339, 0.5668], ["Si", 0.4995, 0.3334, 0.5662], ["Si", 0.6674, 0.6652, 0.5672], ["Si", 0.8334, 0.9999, 0.5664], ["Si", 0.6655, 0.1659, 0.5662], ["Si", 0.8331, 0.5, 0.5663], ["Si", 1.0, 0.833, 0.5683], ["Si", 0.0003, 0.3341, 0.5661], ["C", 0.1667, 0.5, 0.5525], ["C", 0.3333, 0.8333, 0.5525], ["C", 0.1667, 1.0, 0.5525], ["C", 0.3333, 0.3333, 0.5525], ["C", 0.5, 0.6667, 0.5525], ["C", 0.5, 0.1667, 0.5525], ["C", 0.6667, 0.5, 0.5525], ["C", 0.8333, 0.8333, 0.5525], ["C", 0.6667, 1.0, 0.5525], ["C", 0.8333, 0.3333, 0.5525], ["C", 0.0, 0.6667, 0.5525], ["C", 0.0, 0.1667, 0.5525], ["Si", 0.1667, 0.5, 0.5094], ["Si", 0.3333, 0.8333, 0.5094], ["Si", 0.1667, 1.0, 0.5094], ["Si", 0.3333, 0.3333, 0.5094], ["Si", 0.5, 0.6667, 0.5094], ["Si", 0.5, 0.1667, 0.5094], ["Si", 0.6667, 0.5, 0.5094], ["Si", 0.8333, 0.8333, 0.5094], ["Si", 0.6667, 1.0, 0.5094], ["Si", 0.8333, 0.3333, 0.5094], ["Si", 0.0, 0.6667, 0.5094], ["Si", 0.0, 0.1667, 0.5094], ["C", 0.1667, 0.6667, 0.495], ["C", 0.3333, 0.0, 0.495], ["C", 0.1667, 0.1667, 0.495], ["C", 0.3333, 0.5, 0.495], ["C", 0.5, 0.8333, 0.495], ["C", 0.5, 0.3333, 0.495], ["C", 0.6667, 0.6667, 0.495], ["C", 0.8333, 0.0, 0.495], ["C", 0.6667, 0.1667, 0.495], ["C", 0.8333, 0.5, 0.495], ["C", 0.0, 0.8333, 0.495], ["C", 0.0, 0.3333, 0.495], ["Si", 0.1667, 0.6667, 0.4521], ["Si", 0.3333, 0.0, 0.4521], ["Si", 0.1667, 0.1667, 0.4521], ["Si", 0.3333, 0.5, 0.4521], ["Si", 0.5, 0.8333, 0.4521], ["Si", 0.5, 0.3333, 0.4521], ["Si", 0.6667, 0.6667, 0.4521], ["Si", 0.8333, 0.0, 0.4521], ["Si", 0.6667, 0.1667, 0.4521], ["Si", 0.8333, 0.5, 0.4521], ["Si", 0.0, 0.8333, 0.4521], ["Si", 0.0, 0.3333, 0.4521], ["C", 1.0, 0.5, 0.4379], ["C", 0.1667, 0.8333, 0.4379], ["C", 0.0, 0.0, 0.4379], ["C", 0.1667, 0.3333, 0.4379], ["C", 0.3333, 0.6667, 0.4379], ["C", 0.3333, 0.1667, 0.4379], ["C", 0.5, 0.5, 0.4379], ["C", 0.6667, 0.8333, 0.4379], ["C", 0.5, 1.0, 0.4379], ["C", 0.6667, 0.3333, 0.4379], ["C", 0.8333, 0.6667, 0.4379], ["C", 0.8333, 0.1667, 0.4379], ["Si", 1.0, 0.5, 0.3947], ["Si", 0.1667, 0.8333, 0.3947], ["Si", 0.0, 0.0, 0.3947], ["Si", 0.1667, 0.3333, 0.3947], ["Si", 0.3333, 0.6667, 0.3947], ["Si", 0.3333, 0.1667, 0.3947], ["Si", 0.5, 0.5, 0.3947], ["Si", 0.6667, 0.8333, 0.3947], ["Si", 0.5, 1.0, 0.3947], ["Si", 0.6667, 0.3333, 0.3947], ["Si", 0.8333, 0.6667, 0.3947], ["Si", 0.8333, 0.1667, 0.3947], ["C", 0.1667, 0.6667, 0.3804], ["C", 0.3333, 0.0, 0.3804], ["C", 0.1667, 0.1667, 0.3804], ["C", 0.3333, 0.5, 0.3804], ["C", 0.5, 0.8333, 0.3804], ["C", 0.5, 0.3333, 0.3804], ["C", 0.6667, 0.6667, 0.3804], ["C", 0.8333, 0.0, 0.3804], ["C", 0.6667, 0.1667, 0.3804], ["C", 0.8333, 0.5, 0.3804], ["C", 0.0, 0.8333, 0.3804], ["C", 0.0, 0.3333, 0.3804], ["H", 0.1667, 0.6667, 0.356], ["H", 0.3333, 0.0, 0.356], ["H", 0.1667, 0.1667, 0.356], ["H", 0.3333, 0.5, 0.356], ["H", 0.5, 0.8333, 0.356], ["H", 0.5, 0.3333, 0.356], ["H", 0.6667, 0.6667, 0.356], ["H", 0.8333, 0.0, 0.356], ["H", 0.6667, 0.1667, 0.356], ["H", 0.8333, 0.5, 0.356], ["H", 0.0, 0.8333, 0.356], ["H", 0.0, 0.3333, 0.356], ["Si", 0.9938, 0.5042, 0.9987], ["Si", 0.1674, 0.8389, 0.0013], ["Si", 0.0067, 0.0115, 0.9998], ["Si", 0.1699, 0.3479, 0.9987], ["Si", 0.3402, 0.6784, 0.9986], ["Si", 0.3307, 0.1711, 0.0009], ["Si", 0.5069, 0.5024, 0.9994], ["Si", 0.6694, 0.8324, 0.9995], ["Si", 0.4981, 0.0047, 0.0019], ["Si", 0.6599, 0.3326, 0.0009], ["Si", 0.839, 0.6751, 0.0021], ["Si", 0.8256, 0.1648, 0.9984], ["C", 0.1669, 0.6685, 0.013], ["C", 0.332, 0.0047, 0.0154], ["C", 0.1682, 0.1783, 0.0145], ["C", 0.34, 0.5097, 0.0125], ["C", 0.5048, 0.8391, 0.0143], ["C", 0.4971, 0.3347, 0.0153], ["C", 0.6689, 0.669, 0.0148], ["C", 0.8343, 0.0024, 0.0129], ["C", 0.6656, 0.1699, 0.0148], ["C", 0.8299, 0.5018, 0.0146], ["C", 0.0038, 0.843, 0.0153], ["C", 0.9962, 0.3362, 0.0119], ["Si", 0.1667, 0.6665, 0.0569], ["Si", 0.3329, 0.0009, 0.0579], ["Si", 0.1669, 0.1691, 0.0574], ["Si", 0.3347, 0.5018, 0.0566], ["Si", 0.5009, 0.8339, 0.0573], ["Si", 0.4993, 0.3335, 0.0578], ["Si", 0.6667, 0.6668, 0.0576], ["Si", 0.8334, 0.0003, 0.0568], ["Si", 0.6668, 0.1673, 0.0576], ["Si", 0.8327, 0.4999, 0.0575], ["Si", 0.0009, 0.8355, 0.0578], ["Si", 0.999, 0.3336, 0.0564], ["C", 0.1667, 0.5, 0.0716], ["C", 0.3333, 0.8333, 0.0716], ["C", 0.1667, 1.0, 0.0716], ["C", 0.3333, 0.3333, 0.0716], ["C", 0.5, 0.6667, 0.0716], ["C", 0.5, 0.1667, 0.0716], ["C", 0.6667, 0.5, 0.0716], ["C", 0.8333, 0.8333, 0.0716], ["C", 0.6667, 1.0, 0.0716], ["C", 0.8333, 0.3333, 0.0716], ["C", 0.0, 0.6667, 0.0716], ["C", 0.0, 0.1667, 0.0716], ["Si", 0.1667, 0.5, 0.1147], ["Si", 0.3333, 0.8333, 0.1147], ["Si", 0.1667, 1.0, 0.1147], ["Si", 0.3333, 0.3333, 0.1147], ["Si", 0.5, 0.6667, 0.1147], ["Si", 0.5, 0.1667, 0.1147], ["Si", 0.6667, 0.5, 0.1147], ["Si", 0.8333, 0.8333, 0.1147], ["Si", 0.6667, 1.0, 0.1147], ["Si", 0.8333, 0.3333, 0.1147], ["Si", 0.0, 0.6667, 0.1147], ["Si", 0.0, 0.1667, 0.1147], ["C", 0.1667, 0.6667, 0.129], ["C", 0.3333, 0.0, 0.129], ["C", 0.1667, 0.1667, 0.129], ["C", 0.3333, 0.5, 0.129], ["C", 0.5, 0.8333, 0.129], ["C", 0.5, 0.3333, 0.129], ["C", 0.6667, 0.6667, 0.129], ["C", 0.8333, 0.0, 0.129], ["C", 0.6667, 0.1667, 0.129], ["C", 0.8333, 0.5, 0.129], ["C", 0.0, 0.8333, 0.129], ["C", 0.0, 0.3333, 0.129], ["Si", 0.1667, 0.6667, 0.172], ["Si", 0.3333, 0.0, 0.172], ["Si", 0.1667, 0.1667, 0.172], ["Si", 0.3333, 0.5, 0.172], ["Si", 0.5, 0.8333, 0.172], ["Si", 0.5, 0.3333, 0.172], ["Si", 0.6667, 0.6667, 0.172], ["Si", 0.8333, 0.0, 0.172], ["Si", 0.6667, 0.1667, 0.172], ["Si", 0.8333, 0.5, 0.172], ["Si", 0.0, 0.8333, 0.172], ["Si", 0.0, 0.3333, 0.172], ["C", 1.0, 0.5, 0.1862], ["C", 0.1667, 0.8333, 0.1862], ["C", 0.0, 0.0, 0.1862], ["C", 0.1667, 0.3333, 0.1862], ["C", 0.3333, 0.6667, 0.1862], ["C", 0.3333, 0.1667, 0.1862], ["C", 0.5, 0.5, 0.1862], ["C", 0.6667, 0.8333, 0.1862], ["C", 0.5, 1.0, 0.1862], ["C", 0.6667, 0.3333, 0.1862], ["C", 0.8333, 0.6667, 0.1862], ["C", 0.8333, 0.1667, 0.1862], ["Si", 1.0, 0.5, 0.2294], ["Si", 0.1667, 0.8333, 0.2294], ["Si", 0.0, 0.0, 0.2294], ["Si", 0.1667, 0.3333, 0.2294], ["Si", 0.3333, 0.6667, 0.2294], ["Si", 0.3333, 0.1667, 0.2294], ["Si", 0.5, 0.5, 0.2294], ["Si", 0.6667, 0.8333, 0.2294], ["Si", 0.5, 1.0, 0.2294], ["Si", 0.6667, 0.3333, 0.2294], ["Si", 0.8333, 0.6667, 0.2294], ["Si", 0.8333, 0.1667, 0.2294], ["C", 0.1667, 0.6667, 0.2437], ["C", 0.3333, 0.0, 0.2437], ["C", 0.1667, 0.1667, 0.2437], ["C", 0.3333, 0.5, 0.2437], ["C", 0.5, 0.8333, 0.2437], ["C", 0.5, 0.3333, 0.2437], ["C", 0.6667, 0.6667, 0.2437], ["C", 0.8333, 0.0, 0.2437], ["C", 0.6667, 0.1667, 0.2437], ["C", 0.8333, 0.5, 0.2437], ["C", 0.0, 0.8333, 0.2437], ["C", 0.0, 0.3333, 0.2437], ["H", 0.1667, 0.6667, 0.2681], ["H", 0.3333, 0.0, 0.2681], ["H", 0.1667, 0.1667, 0.2681], ["H", 0.3333, 0.5, 0.2681], ["H", 0.5, 0.8333, 0.2681], ["H", 0.5, 0.3333, 0.2681], ["H", 0.6667, 0.6667, 0.2681], ["H", 0.8333, 0.0, 0.2681], ["H", 0.6667, 0.1667, 0.2681], ["H", 0.8333, 0.5, 0.2681], ["H", 0.0, 0.8333, 0.2681], ["H", 0.0, 0.3333, 0.2681], ["O", 0.0326, 0.0376, 0.9629], ["O", 0.5967, 0.6991, 0.9033], ["Si", 0.772, 0.9952, 0.8406], ["O", 0.5585, 0.2097, 0.7663], ["O", 0.1284, 0.2974, 0.7921], ["O", 0.1947, 0.2389, 0.9185], ["O", 0.4796, 0.999, 0.9652], ["O", 0.6993, 0.2244, 0.9023], ["Ta", 0.7939, 0.134, 0.918], ["O", 0.0302, 0.547, 0.6573], ["O", 0.5307, 0.6456, 0.7223], ["O", 0.0881, 0.8212, 0.7551], ["O", 0.1585, 0.1399, 0.8346], ["Ta", 0.1654, 0.0162, 0.742], ["O", 0.9671, 0.4321, 0.876], ["O", 0.0126, 0.9805, 0.7174], ["O", 0.38, 0.6781, 0.6625], ["O", 0.165, 0.9898, 0.9172], ["O", 0.3622, 0.7134, 0.9613], ["O", 0.4041, 0.232, 0.8601], ["O", 0.337, 0.578, 0.7919], ["O", 0.4748, 0.7145, 0.8443], ["O", 0.6329, 0.3193, 0.9641], ["Ta", 0.4844, 0.7692, 0.801], ["Si", 0.5874, 0.6949, 0.8653], ["O", 0.0767, 0.0416, 0.7778], ["O", 0.6208, 0.1805, 0.8311], ["O", 0.3494, 0.0906, 0.8072], ["O", 0.2024, 0.6901, 0.8668], ["O", 0.3225, 0.211, 0.7492], ["Si", 0.1661, 0.8467, 0.9273], ["O", 0.9583, 0.9999, 0.6635], ["O", 0.2961, 0.0023, 0.7119], ["Si", 0.6741, 0.8336, 0.9262], ["O", 0.3518, 0.8528, 0.8191], ["O", 0.3618, 0.1922, 0.6617], ["O", 0.5312, 0.4955, 0.9625], ["O", 0.83, 0.1785, 0.6582], ["O", 0.1682, 0.8433, 0.9645], ["Si", 0.9575, 0.2882, 0.6815], ["O", 0.965, 0.6342, 0.7139], ["O", 0.3164, 0.1691, 0.9635], ["O", 0.8929, 0.3847, 0.6966], ["O", 0.9802, 0.2833, 0.9203], ["Ta", 0.7764, 0.3078, 0.8589], ["Si", 0.9673, 0.5563, 0.8021], ["O", 0.8259, 0.967, 0.9155], ["Si", 0.9307, 0.6851, 0.7458], ["O", 0.5381, 0.3264, 0.711], ["O", 0.3142, 0.8548, 0.9169], ["O", 0.0801, 0.5143, 0.7878], ["O", 0.6152, 0.7266, 0.7799], ["O", 0.6504, 0.3299, 0.6592], ["Si", 0.2074, 0.7974, 0.8401], ["O", 0.5066, 0.4733, 0.6623], ["O", 0.6853, 0.4119, 0.8678], ["O", 0.8366, 0.6183, 0.6639], ["O", 0.5342, 0.5249, 0.8604], ["Si", 0.4282, 0.8655, 0.9418], ["O", 0.4892, 0.9101, 0.7722], ["O", 0.7903, 0.1416, 0.962], ["O", 0.2061, 0.8428, 0.6633], ["O", 0.8797, 0.5727, 0.774], ["O", 0.7419, 0.8401, 0.8552], ["Si", 0.9049, 0.5989, 0.9417], ["O", 0.7987, 0.117, 0.8669], ["Si", 0.4969, 0.3023, 0.7473], ["O", 0.115, 0.3444, 0.663], ["O", 0.5772, 0.9165, 0.9224], ["Si", 0.1788, 0.4579, 0.8036], ["Si", 0.5961, 0.4162, 0.9404], ["O", 0.905, 0.066, 0.8174], ["Si", 0.1407, 0.5188, 0.8712], ["O", 0.4148, 0.8465, 0.7074], ["Si", 0.2837, 0.1019, 0.8401], ["Si", 0.5116, 0.3305, 0.6753], ["Si", 0.5246, 0.3813, 0.875], ["Si", 0.625, 0.6348, 0.7513], ["O", 0.6684, 0.8066, 0.9625], ["O", 0.7343, 0.9237, 0.7079], ["O", 0.2198, 0.9423, 0.8555], ["Ta", 0.5104, 0.0667, 0.7982], ["O", 0.7537, 0.5109, 0.9244], ["O", 0.0564, 0.7074, 0.8211], ["O", 0.7933, 0.7092, 0.7408], ["O", 0.4852, 0.0057, 0.662], ["O", 0.96, 0.1828, 0.7075], ["Si", 0.3462, 0.9265, 0.6866], ["Si", 0.1765, 0.1107, 0.9405], ["O", 0.1815, 0.3868, 0.9621], ["O", 0.6372, 0.9645, 0.8183], ["Si", 0.9185, 0.5419, 0.6831], ["O", 0.0233, 0.7011, 0.9169], ["O", 0.9717, 0.5141, 0.9615], ["Ta", 0.5394, 0.78, 0.6934], ["O", 0.4906, 0.3562, 0.9114], ["O", 0.1732, 0.4547, 0.8406], ["O", 0.5601, 0.4657, 0.7605], ["Si", 0.9038, 0.0153, 0.6978], ["O", 0.864, 0.6903, 0.9656], ["Si", 0.0672, 0.1357, 0.8049], ["O", 0.6587, 0.8164, 0.6583], ["O", 0.8601, 0.4212, 0.8228], ["O", 0.2188, 0.4945, 0.9017], ["Si", 0.1522, 0.361, 0.9256]]}, "structure_after_r2scan": {"lattice_angstrom": [[9.228, 5.328, 0.0], [-9.228, 5.328, 0.0], [0.0, 0.0, 43.911]], "sites_fractional": [["Si", 0.0071, 0.507, 0.6208], ["Si", 0.175, 0.8328, 0.6258], ["Si", 0.9908, 0.9957, 0.6269], ["Si", 0.1559, 0.3334, 0.6264], ["Si", 0.3427, 0.6663, 0.6259], ["Si", 0.3337, 0.1679, 0.6241], ["Si", 0.4996, 0.4937, 0.6248], ["Si", 0.6653, 0.8292, 0.6221], ["Si", 0.4977, 0.0004, 0.6241], ["Si", 0.6649, 0.3296, 0.6218], ["Si", 0.8334, 0.6546, 0.6269], ["Si", 0.83, 0.1652, 0.6215], ["C", 0.1772, 0.6707, 0.6091], ["C", 0.3322, 0.0012, 0.6098], ["C", 0.1616, 0.165, 0.6131], ["C", 0.3313, 0.4946, 0.6118], ["C", 0.5007, 0.8345, 0.6096], ["C", 0.4987, 0.3312, 0.6082], ["C", 0.6682, 0.6608, 0.6109], ["C", 0.8316, 0.9976, 0.609], ["C", 0.6633, 0.1632, 0.609], ["C", 0.8336, 0.4962, 0.6087], ["C", 0.0003, 0.8296, 0.614], ["C", 0.9975, 0.334, 0.6084], ["Si", 0.17, 0.6683, 0.5667], ["Si", 0.3329, 0.0, 0.5669], ["Si", 0.1654, 0.1664, 0.5681], ["Si", 0.3324, 0.4986, 0.5677], ["Si", 0.4994, 0.8336, 0.5668], ["Si", 0.4995, 0.333, 0.5662], ["Si", 0.6673, 0.6648, 0.5673], ["Si", 0.8332, 0.9994, 0.5665], ["Si", 0.6655, 0.1656, 0.5663], ["Si", 0.8329, 0.4994, 0.5663], ["Si", 0.9999, 0.8325, 0.5684], ["Si", 0.9999, 0.3336, 0.5662], ["C", 0.1667, 0.5, 0.5525], ["C", 0.3333, 0.8333, 0.5525], ["C", 0.1667, 1.0, 0.5525], ["C", 0.3333, 0.3333, 0.5525], ["C", 0.5, 0.6667, 0.5525], ["C", 0.5, 0.1667, 0.5525], ["C", 0.6667, 0.5, 0.5525], ["C", 0.8333, 0.8333, 0.5525], ["C", 0.6667, 1.0, 0.5525], ["C", 0.8333, 0.3333, 0.5525], ["C", 0.0, 0.6667, 0.5525], ["C", 0.0, 0.1667, 0.5525], ["Si", 0.1667, 0.5, 0.5094], ["Si", 0.3333, 0.8333, 0.5094], ["Si", 0.1667, 1.0, 0.5094], ["Si", 0.3333, 0.3333, 0.5094], ["Si", 0.5, 0.6667, 0.5094], ["Si", 0.5, 0.1667, 0.5094], ["Si", 0.6667, 0.5, 0.5094], ["Si", 0.8333, 0.8333, 0.5094], ["Si", 0.6667, 1.0, 0.5094], ["Si", 0.8333, 0.3333, 0.5094], ["Si", 0.0, 0.6667, 0.5094], ["Si", 0.0, 0.1667, 0.5094], ["C", 0.1667, 0.6667, 0.495], ["C", 0.3333, 0.0, 0.495], ["C", 0.1667, 0.1667, 0.495], ["C", 0.3333, 0.5, 0.495], ["C", 0.5, 0.8333, 0.495], ["C", 0.5, 0.3333, 0.495], ["C", 0.6667, 0.6667, 0.495], ["C", 0.8333, 0.0, 0.495], ["C", 0.6667, 0.1667, 0.495], ["C", 0.8333, 0.5, 0.495], ["C", 0.0, 0.8333, 0.495], ["C", 0.0, 0.3333, 0.495], ["Si", 0.1667, 0.6667, 0.4521], ["Si", 0.3333, 0.0, 0.4521], ["Si", 0.1667, 0.1667, 0.4521], ["Si", 0.3333, 0.5, 0.4521], ["Si", 0.5, 0.8333, 0.4521], ["Si", 0.5, 0.3333, 0.4521], ["Si", 0.6667, 0.6667, 0.4521], ["Si", 0.8333, 0.0, 0.4521], ["Si", 0.6667, 0.1667, 0.4521], ["Si", 0.8333, 0.5, 0.4521], ["Si", 0.0, 0.8333, 0.4521], ["Si", 0.0, 0.3333, 0.4521], ["C", 1.0, 0.5, 0.4379], ["C", 0.1667, 0.8333, 0.4379], ["C", 0.0, 0.0, 0.4379], ["C", 0.1667, 0.3333, 0.4379], ["C", 0.3333, 0.6667, 0.4379], ["C", 0.3333, 0.1667, 0.4379], ["C", 0.5, 0.5, 0.4379], ["C", 0.6667, 0.8333, 0.4379], ["C", 0.5, 1.0, 0.4379], ["C", 0.6667, 0.3333, 0.4379], ["C", 0.8333, 0.6667, 0.4379], ["C", 0.8333, 0.1667, 0.4379], ["Si", 1.0, 0.5, 0.3947], ["Si", 0.1667, 0.8333, 0.3947], ["Si", 0.0, 0.0, 0.3947], ["Si", 0.1667, 0.3333, 0.3947], ["Si", 0.3333, 0.6667, 0.3947], ["Si", 0.3333, 0.1667, 0.3947], ["Si", 0.5, 0.5, 0.3947], ["Si", 0.6667, 0.8333, 0.3947], ["Si", 0.5, 1.0, 0.3947], ["Si", 0.6667, 0.3333, 0.3947], ["Si", 0.8333, 0.6667, 0.3947], ["Si", 0.8333, 0.1667, 0.3947], ["C", 0.1667, 0.6667, 0.3804], ["C", 0.3333, 0.0, 0.3804], ["C", 0.1667, 0.1667, 0.3804], ["C", 0.3333, 0.5, 0.3804], ["C", 0.5, 0.8333, 0.3804], ["C", 0.5, 0.3333, 0.3804], ["C", 0.6667, 0.6667, 0.3804], ["C", 0.8333, 0.0, 0.3804], ["C", 0.6667, 0.1667, 0.3804], ["C", 0.8333, 0.5, 0.3804], ["C", 0.0, 0.8333, 0.3804], ["C", 0.0, 0.3333, 0.3804], ["H", 0.1667, 0.6667, 0.356], ["H", 0.3333, 0.0, 0.356], ["H", 0.1667, 0.1667, 0.356], ["H", 0.3333, 0.5, 0.356], ["H", 0.5, 0.8333, 0.356], ["H", 0.5, 0.3333, 0.356], ["H", 0.6667, 0.6667, 0.356], ["H", 0.8333, 0.0, 0.356], ["H", 0.6667, 0.1667, 0.356], ["H", 0.8333, 0.5, 0.356], ["H", 0.0, 0.8333, 0.356], ["H", 0.0, 0.3333, 0.356], ["Si", 0.993, 0.501, 0.9987], ["Si", 0.1666, 0.8357, 0.0012], ["Si", 0.0058, 0.0081, 0.9998], ["Si", 0.1684, 0.3436, 0.9986], ["Si", 0.3387, 0.6747, 0.9987], ["Si", 0.3302, 0.1678, 0.0009], ["Si", 0.5061, 0.4992, 0.9992], ["Si", 0.668, 0.8292, 0.9997], ["Si", 0.4976, 0.0017, 0.0016], ["Si", 0.6597, 0.3299, 0.001], ["Si", 0.838, 0.672, 0.0019], ["Si", 0.8256, 0.1623, 0.9986], ["C", 0.166, 0.6659, 0.013], ["C", 0.3317, 0.0019, 0.0152], ["C", 0.1675, 0.1755, 0.0144], ["C", 0.3389, 0.5063, 0.0122], ["C", 0.5038, 0.8364, 0.0143], ["C", 0.4965, 0.3321, 0.0152], ["C", 0.6681, 0.6662, 0.0147], ["C", 0.8337, 0.9997, 0.0128], ["C", 0.6651, 0.1671, 0.0146], ["C", 0.8294, 0.4994, 0.0147], ["C", 0.003, 0.8399, 0.0151], ["C", 0.9959, 0.3338, 0.012], ["Si", 0.1665, 0.6659, 0.0568], ["Si", 0.3329, 0.0004, 0.0578], ["Si", 0.1668, 0.1686, 0.0572], ["Si", 0.3348, 0.5012, 0.0565], ["Si", 0.5008, 0.8335, 0.0573], ["Si", 0.4991, 0.3331, 0.0577], ["Si", 0.6666, 0.6662, 0.0575], ["Si", 0.8334, 0.9997, 0.0567], ["Si", 0.6665, 0.1667, 0.0575], ["Si", 0.8324, 0.4994, 0.0574], ["Si", 0.0007, 0.835, 0.0577], ["Si", 0.9988, 0.3331, 0.0564], ["C", 0.1667, 0.5, 0.0716], ["C", 0.3333, 0.8333, 0.0716], ["C", 0.1667, 1.0, 0.0716], ["C", 0.3333, 0.3333, 0.0716], ["C", 0.5, 0.6667, 0.0716], ["C", 0.5, 0.1667, 0.0716], ["C", 0.6667, 0.5, 0.0716], ["C", 0.8333, 0.8333, 0.0716], ["C", 0.6667, 1.0, 0.0716], ["C", 0.8333, 0.3333, 0.0716], ["C", 0.0, 0.6667, 0.0716], ["C", 0.0, 0.1667, 0.0716], ["Si", 0.1667, 0.5, 0.1147], ["Si", 0.3333, 0.8333, 0.1147], ["Si", 0.1667, 1.0, 0.1147], ["Si", 0.3333, 0.3333, 0.1147], ["Si", 0.5, 0.6667, 0.1147], ["Si", 0.5, 0.1667, 0.1147], ["Si", 0.6667, 0.5, 0.1147], ["Si", 0.8333, 0.8333, 0.1147], ["Si", 0.6667, 1.0, 0.1147], ["Si", 0.8333, 0.3333, 0.1147], ["Si", 0.0, 0.6667, 0.1147], ["Si", 0.0, 0.1667, 0.1147], ["C", 0.1667, 0.6667, 0.129], ["C", 0.3333, 0.0, 0.129], ["C", 0.1667, 0.1667, 0.129], ["C", 0.3333, 0.5, 0.129], ["C", 0.5, 0.8333, 0.129], ["C", 0.5, 0.3333, 0.129], ["C", 0.6667, 0.6667, 0.129], ["C", 0.8333, 0.0, 0.129], ["C", 0.6667, 0.1667, 0.129], ["C", 0.8333, 0.5, 0.129], ["C", 0.0, 0.8333, 0.129], ["C", 0.0, 0.3333, 0.129], ["Si", 0.1667, 0.6667, 0.172], ["Si", 0.3333, 0.0, 0.172], ["Si", 0.1667, 0.1667, 0.172], ["Si", 0.3333, 0.5, 0.172], ["Si", 0.5, 0.8333, 0.172], ["Si", 0.5, 0.3333, 0.172], ["Si", 0.6667, 0.6667, 0.172], ["Si", 0.8333, 0.0, 0.172], ["Si", 0.6667, 0.1667, 0.172], ["Si", 0.8333, 0.5, 0.172], ["Si", 0.0, 0.8333, 0.172], ["Si", 0.0, 0.3333, 0.172], ["C", 1.0, 0.5, 0.1862], ["C", 0.1667, 0.8333, 0.1862], ["C", 0.0, 0.0, 0.1862], ["C", 0.1667, 0.3333, 0.1862], ["C", 0.3333, 0.6667, 0.1862], ["C", 0.3333, 0.1667, 0.1862], ["C", 0.5, 0.5, 0.1862], ["C", 0.6667, 0.8333, 0.1862], ["C", 0.5, 1.0, 0.1862], ["C", 0.6667, 0.3333, 0.1862], ["C", 0.8333, 0.6667, 0.1862], ["C", 0.8333, 0.1667, 0.1862], ["Si", 1.0, 0.5, 0.2294], ["Si", 0.1667, 0.8333, 0.2294], ["Si", 0.0, 0.0, 0.2294], ["Si", 0.1667, 0.3333, 0.2294], ["Si", 0.3333, 0.6667, 0.2294], ["Si", 0.3333, 0.1667, 0.2294], ["Si", 0.5, 0.5, 0.2294], ["Si", 0.6667, 0.8333, 0.2294], ["Si", 0.5, 1.0, 0.2294], ["Si", 0.6667, 0.3333, 0.2294], ["Si", 0.8333, 0.6667, 0.2294], ["Si", 0.8333, 0.1667, 0.2294], ["C", 0.1667, 0.6667, 0.2437], ["C", 0.3333, 0.0, 0.2437], ["C", 0.1667, 0.1667, 0.2437], ["C", 0.3333, 0.5, 0.2437], ["C", 0.5, 0.8333, 0.2437], ["C", 0.5, 0.3333, 0.2437], ["C", 0.6667, 0.6667, 0.2437], ["C", 0.8333, 0.0, 0.2437], ["C", 0.6667, 0.1667, 0.2437], ["C", 0.8333, 0.5, 0.2437], ["C", 0.0, 0.8333, 0.2437], ["C", 0.0, 0.3333, 0.2437], ["H", 0.1667, 0.6667, 0.2681], ["H", 0.3333, 0.0, 0.2681], ["H", 0.1667, 0.1667, 0.2681], ["H", 0.3333, 0.5, 0.2681], ["H", 0.5, 0.8333, 0.2681], ["H", 0.5, 0.3333, 0.2681], ["H", 0.6667, 0.6667, 0.2681], ["H", 0.8333, 0.0, 0.2681], ["H", 0.6667, 0.1667, 0.2681], ["H", 0.8333, 0.5, 0.2681], ["H", 0.0, 0.8333, 0.2681], ["H", 0.0, 0.3333, 0.2681], ["O", 0.0324, 0.0321, 0.9627], ["O", 0.5962, 0.688, 0.9034], ["Si", 0.7723, 0.9801, 0.8407], ["O", 0.5551, 0.1939, 0.7652], ["O", 0.1338, 0.282, 0.792], ["O", 0.1973, 0.231, 0.9184], ["O", 0.4804, 0.993, 0.9647], ["O", 0.6983, 0.2107, 0.9017], ["Ta", 0.7922, 0.122, 0.9184], ["O", 0.0319, 0.5476, 0.6568], ["O", 0.532, 0.6344, 0.7226], ["O", 0.0905, 0.8086, 0.7551], ["O", 0.1575, 0.1214, 0.8348], ["Ta", 0.1644, 0.0032, 0.7423], ["O", 0.9667, 0.4179, 0.8751], ["O", 0.0127, 0.9705, 0.7176], ["O", 0.3804, 0.6718, 0.6624], ["O", 0.1645, 0.9821, 0.9171], ["O", 0.36, 0.7068, 0.9613], ["O", 0.4043, 0.2157, 0.8603], ["O", 0.3393, 0.5626, 0.7918], ["O", 0.4753, 0.6995, 0.8446], ["O", 0.6331, 0.3137, 0.9641], ["Ta", 0.4857, 0.7547, 0.8011], ["Si", 0.5882, 0.6806, 0.8655], ["O", 0.0722, 0.0224, 0.7783], ["O", 0.6207, 0.1645, 0.8301], ["O", 0.3491, 0.0754, 0.8071], ["O", 0.2043, 0.6752, 0.8665], ["O", 0.3197, 0.1987, 0.7499], ["Si", 0.165, 0.8387, 0.9273], ["O", 0.9584, 0.9933, 0.6635], ["O", 0.2968, 0.9944, 0.7118], ["Si", 0.6711, 0.8223, 0.9264], ["O", 0.3507, 0.8357, 0.8182], ["O", 0.3603, 0.1884, 0.6615], ["O", 0.5302, 0.4894, 0.9621], ["O", 0.8293, 0.1708, 0.6583], ["O", 0.1677, 0.8375, 0.9643], ["Si", 0.9569, 0.2802, 0.6815], ["O", 0.9689, 0.6291, 0.7132], ["O", 0.3162, 0.163, 0.9635], ["O", 0.8938, 0.3795, 0.6956], ["O", 0.98, 0.2688, 0.9186], ["Ta", 0.7758, 0.2913, 0.8582], ["Si", 0.968, 0.5376, 0.8014], ["O", 0.8235, 0.9545, 0.9158], ["Si", 0.933, 0.6726, 0.7458], ["O", 0.5333, 0.318, 0.7109], ["O", 0.3131, 0.847, 0.9167], ["O", 0.0804, 0.4944, 0.7873], ["O", 0.6179, 0.7134, 0.7801], ["O", 0.6488, 0.3264, 0.6591], ["Si", 0.2073, 0.7804, 0.8396], ["O", 0.5056, 0.4696, 0.6623], ["O", 0.6841, 0.3951, 0.867], ["O", 0.8355, 0.6135, 0.6638], ["O", 0.5354, 0.5105, 0.8611], ["Si", 0.4266, 0.8579, 0.9418], ["O", 0.4914, 0.8947, 0.7718], ["O", 0.7926, 0.1383, 0.962], ["O", 0.2088, 0.8387, 0.6628], ["O", 0.8833, 0.5561, 0.773], ["O", 0.7432, 0.8244, 0.8548], ["Si", 0.9031, 0.5923, 0.9416], ["O", 0.7952, 0.1011, 0.8668], ["Si", 0.4941, 0.2896, 0.7473], ["O", 0.1134, 0.3394, 0.6628], ["O", 0.574, 0.9046, 0.922], ["Si", 0.1814, 0.4417, 0.8034], ["Si", 0.5954, 0.409, 0.9405], ["O", 0.9063, 0.0582, 0.8178], ["Si", 0.1405, 0.5037, 0.8708], ["O", 0.4193, 0.8426, 0.7067], ["Si", 0.284, 0.0854, 0.8402], ["Si", 0.5097, 0.3259, 0.6752], ["Si", 0.5246, 0.3655, 0.8752], ["Si", 0.6258, 0.6215, 0.7513], ["O", 0.6639, 0.7989, 0.9628], ["O", 0.7359, 0.9132, 0.7083], ["O", 0.2202, 0.9251, 0.8551], ["Ta", 0.5095, 0.0516, 0.7973], ["O", 0.7522, 0.5044, 0.924], ["O", 0.0573, 0.6886, 0.8205], ["O", 0.7939, 0.6941, 0.741], ["O", 0.486, 0.0052, 0.6616], ["O", 0.9601, 0.1747, 0.7073], ["Si", 0.3487, 0.922, 0.686], ["Si", 0.1766, 0.1026, 0.9406], ["O", 0.1763, 0.3777, 0.9618], ["O", 0.6383, 0.9479, 0.8181], ["Si", 0.9189, 0.5372, 0.6825], ["O", 0.0222, 0.6934, 0.9167], ["O", 0.9691, 0.5072, 0.9614], ["Ta", 0.5399, 0.7703, 0.6936], ["O", 0.4909, 0.3416, 0.9116], ["O", 0.1743, 0.4387, 0.8405], ["O", 0.5602, 0.4525, 0.761], ["Si", 0.905, 0.007, 0.6979], ["O", 0.8623, 0.6844, 0.9652], ["Si", 0.0674, 0.1201, 0.8052], ["O", 0.6582, 0.8132, 0.6585], ["O", 0.8582, 0.4021, 0.8217], ["O", 0.2186, 0.4828, 0.9014], ["Si", 0.1511, 0.3499, 0.9254]]}, "definitions": "The barrier for holes is the channel's valence edge less the insulator's, and that for electrons is the insulator's conduction edge less the channel's. By our own rule, the glass's valence edge passes over one filled level for every 20 anions, which in oxides usually puts it 0.2 to 0.7 eV under the highest, and with nitrogen can put it further. Its conduction edge passes over up to as many empty levels that are spread over fewer than ten atoms.", "run_times": ["r²SCAN and HSE06 on the channel's crystal (8 atoms): 8 s on 16 vCPUs (Intel Xeon).", "melt, quench and vibrations of the glass with PET-MAD, 6 runs (124 atoms): 1,035 to 2,204 s each on 4 vCPUs (AMD EPYC, Intel Xeon).", "r²SCAN relaxation of the glass in the DFT code, 6 runs (124 atoms): 179 to 843 s each on 16 vCPUs (AMD EPYC).", "levels of the glass in the DFT code, once with HSE06 and twice with dielectric-dependent PBE0, 6 runs (124 atoms): 319 to 1,192 s each on 16 vCPUs (AMD EPYC, Intel Xeon).", "melt and quench of the insulator on the channel with PET-MAD, 10 runs (273 atoms): 682 to 2,113 s each on 16 vCPUs (AMD EPYC, Intel Xeon).", "r²SCAN relaxation of the stack in the DFT code, 10 runs (369 atoms): 154 to 502 s each on 16 vCPUs (AMD EPYC, Intel Xeon)."]}